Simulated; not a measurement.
{"material": "amorphous SiO₂/largely crystalline HfO₂ with an oxide layer of 75% Mg and 25% Ge", "family": "dipole layers between amorphous silica and largely crystalline hafnia", "design": {"dopant": "Ge", "codopant": "Mg", "share": 75}, "added_cations_1e14_per_cm2": {"Ge": 1.81, "Mg": 5.44}, "method": "Learned potentials made this structure. NEP89 quenched the two films, and PET-MAD relaxed them, and then, with every mass set to 25 u, melted the middle of the stack at 5000 K, held it at 3200 K for 4.5 ps, cooled it to 1400 K in 9 ps and then to 100 K, and relaxed it. r²SCAN at 500 eV (PAW, Γ point, dipole correction) then relaxed it for up to 12 steps, towards 0.12 eV/Å. Atoms tagged 0 stayed where the potentials put them, and those tagged 2 moved as one body. The undoped stacks' and crystalline oxides' values were calculated beforehand in the DFT code, with the same PAW files. A threshold shift is the vacuum step of a blank, which is the same stack with a layer of HfO₂, less this stack's.", "check_against_measurements": "This method missed its check: for six elements, differences between mean shifts were 0.32 V off, where 0.25 was allowed and predicting no change gives 0.44. That supports a large change's direction, and not its size. The other quantities are unchecked. No measured shift was compared for Ge.", "limits": "There is no silicon channel, gate metal or fixed charge, and the layer was put at the interface by hand. The potentials have no explicit long-range electrostatics. PET-MAD's energies favour large dipoles more than r²SCAN's do, so it probably exaggerates differences between layers. The slab's free faces can set its gap. The melt's height is fixed by an assumed volume for each oxide, which the added thickness mostly repeats.", "note": "This is one small glass. Its step scatters from glass to glass by 0.6 to 1.2 V, depending on the layer, so only the mean of many is a prediction. A state's shares are as the DFT code divides it among the atoms, and another division would give other shares.", "zero_of_the_shifts": "The blank only adds HfO₂ to HfO₂, which should shift nothing, yet its vacuum step lies 0.26 ± 0.05 V from that of the stack with no layer, for an unknown cause. So the zero of these shifts is unsure by about that much, and those from the blank were mostly more negative than the measured ones.", "threshold_shift_of_all_cells_V": {"mean": -0.305, "standard_error": 0.086, "cells": 127, "mean_from_the_stack_with_no_layer": -0.042}, "left_out_of_the_mean_because": "the gap was under 0.2 eV", "r2SCAN": {"vacuum_step_hafnia_less_silica_eV": -2.719, "slab_gap_eV": 0.037, "highest_filled_state_shares": {"O": 0.96, "Si": 0.04, "Hf": 0.0, "Mg": 0.0, "Ge": 0.0}, "lowest_empty_state_shares": {"O": 0.54, "Si": 0.01, "Hf": 0.17, "Mg": 0.06, "Ge": 0.23}, "threshold_shift_V": 1.079, "largest_force_left_eV_per_angstrom": 0.053, "dopants": {"Ge": {"effective_coordination_number": 4.34, "oxygen_bond_angstrom": 1.817, "share_of_its_oxygens_on_Si": 0.33, "share_of_its_oxygens_on_Hf": 0.78}, "Mg": {"effective_coordination_number": 3.75, "oxygen_bond_angstrom": 2.017, "share_of_its_oxygens_on_Si": 0.5, "share_of_its_oxygens_on_Hf": 0.72}}, "Si_O_Si_bridges": 38, "oxygens_on_one_Si": 20, "O_O_bonds": 0}, "structure_from_the_learned_potentials": {"cell_angstrom": [10.5, 10.5, 28.0], "elements": "O O Si O Si O Si O O O O Si O Si O O Si O O O O O O Si O O O O Si O O O Si Si Si O O Si O O Si O Si O O Si Si O O Si O Si Si O Si Si O O O O O O O O O O O Si O O Si Si O O Hf Hf O O O Hf Hf O O O O Hf Hf O Hf O Hf Hf O O O O O O O Hf Hf O O O O O O O O O Hf Hf O O O Hf Hf O O Hf O Hf O O O O Hf O Hf Hf O Hf Hf O O O O O Hf O Hf O O O O O Mg Mg O O O Mg O Ge O Mg O O Mg Ge O Mg", "tags": "000011001110110101010000001100001000010110110011101011110100011001001010111221221112122122212111212211112111122112121222212221112221122212121221111111111111111111", "positions_angstrom": [[2.664, 7.051, 7.353], [5.564, 3.476, 7.824], [6.219, 0.589, 6.854], [2.446, 10.055, 8.764], [4.473, 3.903, 11.706], [1.065, 10.457, 15.314], [6.163, 3.412, 6.323], [1.375, 8.033, 5.32], [5.298, 10.439, 12.398], [6.624, 6.368, 9.86], [6.094, 0.068, 15.3], [8.824, 4.387, 7.142], [4.758, 3.355, 10.223], [2.309, 1.105, 15.361], [7.292, 1.156, 7.966], [0.408, 3.509, 12.404], [5.41, 6.345, 5.83], [4.067, 6.996, 9.761], [6.736, 7.254, 5.521], [5.519, 7.99, 11.652], [0.376, 8.959, 7.571], [8.032, 5.595, 7.821], [9.531, 3.603, 8.382], [0.558, 3.048, 8.404], [3.46, 4.846, 8.402], [6.916, 9.828, 6.119], [9.64, 3.099, 15.529], [1.908, 2.647, 15.355], [0.179, 8.973, 5.973], [4.008, 6.889, 5.136], [3.392, 2.081, 8.424], [5.607, 4.732, 5.506], [1.611, 2.83, 11.492], [7.649, 8.38, 6.312], [3.836, 6.4, 8.28], [9.908, 4.815, 6.001], [5.872, 1.86, 5.857], [9.057, 8.902, 10.668], [5.21, 6.528, 7.429], [1.434, 8.054, 10.06], [0.19, 4.907, 13.173], [7.77, 8.082, 7.922], [5.322, 6.689, 10.747], [8.933, 7.414, 9.992], [9.162, 8.438, 5.674], [3.307, 0.58, 7.802], [7.841, 6.809, 8.885], [10.129, 9.832, 9.847], [0.921, 5.113, 14.636], [0.934, 4.253, 5.895], [1.985, 1.329, 11.866], [4.21, 3.451, 8.688], [6.364, 9.232, 12.229], [7.54, 9.05, 16.609], [0.988, 9.299, 9.02], [7.384, 9.588, 15.042], [0.987, 2.714, 5.274], [2.866, 3.844, 11.891], [1.383, 4.032, 7.425], [1.86, 5.415, 5.262], [4.829, 0.07, 7.55], [1.141, 3.011, 9.922], [7.65, 9.505, 11.207], [2.594, 0.757, 6.347], [7.766, 3.491, 6.342], [6.955, 8.754, 13.692], [0.278, 0.039, 5.466], [2.464, 6.873, 5.733], [5.012, 5.463, 11.768], [0.528, 1.597, 7.655], [8.112, 2.59, 15.545], [1.073, 1.298, 6.126], [0.155, 1.726, 17.474], [0.778, 6.122, 12.193], [8.69, 5.18, 18.806], [2.444, 8.735, 22.443], [0.973, 8.738, 21.05], [2.3, 10.474, 19.139], [8.944, 8.746, 20.843], [2.446, 1.733, 22.443], [8.636, 8.675, 18.639], [7.265, 4.02, 15.717], [1.76, 5.728, 17.158], [1.298, 10.486, 22.864], [1.831, 8.792, 12.923], [2.445, 5.231, 22.441], [10.361, 3.484, 21.328], [9.927, 7.521, 14.878], [7.698, 5.236, 22.427], [3.743, 6.983, 22.813], [5.108, 6.985, 21.338], [3.582, 1.775, 18.689], [3.741, 10.484, 22.818], [7.586, 3.537, 18.636], [4.752, 5.184, 17.173], [10.053, 10.449, 19.175], [8.944, 1.735, 20.845], [4.868, 0.018, 19.181], [0.976, 5.233, 21.044], [5.105, 10.485, 21.34], [3.423, 5.179, 18.73], [8.826, 10.197, 14.604], [5.122, 1.872, 17.339], [2.362, 3.408, 18.166], [3.69, 8.739, 20.857], [4.932, 8.979, 17.213], [10.13, 6.883, 19.183], [4.684, 3.543, 19.256], [10.315, 8.548, 17.431], [6.22, 8.736, 21.044], [5.109, 3.484, 21.337], [0.708, 3.608, 16.722], [10.08, 3.562, 19.159], [6.222, 1.733, 21.051], [9.698, 5.241, 17.044], [10.363, 6.985, 21.326], [3.588, 8.777, 18.825], [8.995, 6.988, 22.796], [6.552, 10.483, 22.862], [7.697, 8.736, 22.429], [8.948, 5.237, 20.842], [5.628, 6.993, 16.87], [1.298, 3.485, 22.864], [8.993, 10.488, 22.806], [3.694, 1.732, 20.857], [2.229, 8.576, 17.207], [0.971, 10.346, 17.667], [2.299, 7.051, 19.228], [7.699, 1.734, 22.433], [10.36, 10.488, 21.33], [3.742, 3.48, 22.813], [6.18, 0.174, 17.448], [10.424, 9.208, 14.141], [6.222, 5.236, 21.043], [6.553, 3.488, 22.858], [1.3, 6.982, 22.859], [4.798, 7.017, 19.021], [8.992, 3.487, 22.798], [8.84, 5.853, 15.34], [3.694, 5.231, 20.857], [8.95, 1.821, 18.691], [0.976, 1.736, 21.048], [6.554, 6.987, 22.857], [7.578, 6.924, 18.389], [5.334, 3.178, 12.882], [2.794, 0.748, 16.891], [7.059, 3.925, 13.529], [5.631, 1.342, 13.782], [9.026, 5.038, 13.47], [7.493, 2.107, 14.128], [3.454, 0.448, 14.405], [5.984, 3.618, 17.491], [7.61, 10.459, 18.839], [1.031, 7.208, 17.985], [7.863, 1.584, 16.838], [3.171, 10.466, 12.472], [7.077, 6.598, 15.58], [4.089, 7.23, 15.494], [2.588, 6.0, 15.357], [1.021, 7.768, 11.722], [9.915, 8.596, 12.098], [3.684, 9.166, 15.664]]}, "structure_after_r2SCAN": {"cell_angstrom": [10.5, 10.5, 28.0], "elements": "O O Si O Si O Si O O O O Si O Si O O Si O O O O O O Si O O O O Si O O O Si Si Si O O Si O O Si O Si O O Si Si O O Si O Si Si O Si Si O O O O O O O O O O O Si O O Si Si O O Hf Hf O O O Hf Hf O O O O Hf Hf O Hf O Hf Hf O O O O O O O Hf Hf O O O O O O O O O Hf Hf O O O Hf Hf O O Hf O Hf O O O O Hf O Hf Hf O Hf Hf O O O O O Hf O Hf O O O O O Mg Mg O O O Mg O Ge O Mg O O Mg Ge O Mg", "tags": "000011001110110101010000001100001000010110110011101011110100011001001010111221221112122122212111212211112111122112121222212221112221122212121221111111111111111111", "positions_angstrom": [[2.664, 7.051, 7.353], [5.564, 3.476, 7.824], [6.219, 0.589, 6.854], [2.446, 10.055, 8.764], [4.451, 3.995, 11.66], [1.219, 10.764, 14.959], [6.163, 3.412, 6.323], [1.375, 8.033, 5.32], [5.415, 10.579, 12.123], [6.656, 6.404, 9.879], [6.319, 0.359, 14.957], [8.824, 4.387, 7.142], [4.754, 3.388, 10.217], [2.48, 1.378, 14.956], [7.292, 1.156, 7.966], [0.4, 3.497, 12.299], [5.41, 6.345, 5.83], [4.066, 7.051, 9.734], [6.736, 7.254, 5.521], [5.52, 8.083, 11.584], [0.376, 8.959, 7.571], [8.032, 5.595, 7.821], [9.531, 3.603, 8.382], [0.558, 3.048, 8.404], [3.46, 4.846, 8.402], [6.916, 9.828, 6.119], [9.772, 3.436, 15.121], [2.093, 2.922, 14.889], [0.179, 8.973, 5.973], [4.008, 6.889, 5.136], [3.392, 2.081, 8.424], [5.607, 4.732, 5.506], [1.632, 2.833, 11.44], [7.649, 8.38, 6.312], [3.836, 6.4, 8.28], [9.908, 4.815, 6.001], [5.872, 1.86, 5.857], [9.129, 8.906, 10.562], [5.21, 6.528, 7.429], [1.462, 8.035, 9.928], [0.241, 4.972, 12.9], [7.77, 8.082, 7.922], [5.327, 6.766, 10.704], [9.006, 7.397, 9.937], [9.162, 8.438, 5.674], [3.307, 0.58, 7.802], [7.867, 6.812, 8.869], [10.19, 9.883, 9.807], [0.995, 5.287, 14.341], [0.934, 4.253, 5.895], [2.006, 1.331, 11.807], [4.21, 3.451, 8.688], [6.433, 9.333, 12.022], [7.7, 9.323, 16.3], [1.009, 9.317, 8.976], [7.561, 9.825, 14.732], [0.987, 2.714, 5.274], [2.86, 3.864, 11.879], [1.383, 4.032, 7.425], [1.86, 5.415, 5.262], [4.829, 0.07, 7.55], [1.188, 3.024, 9.886], [7.718, 9.523, 11.023], [2.594, 0.757, 6.347], [7.766, 3.491, 6.342], [7.044, 8.909, 13.487], [0.278, 0.039, 5.466], [2.464, 6.873, 5.733], [4.964, 5.563, 11.733], [0.528, 1.597, 7.655], [8.277, 2.838, 15.117], [1.073, 1.298, 6.126], [0.302, 2.087, 17.058], [0.912, 6.086, 11.882], [8.818, 5.517, 18.398], [2.563, 9.086, 22.018], [1.092, 9.089, 20.625], [2.434, 10.8, 18.741], [9.063, 9.097, 20.418], [2.564, 2.084, 22.018], [8.778, 9.016, 18.222], [7.382, 4.247, 15.278], [1.942, 6.046, 16.713], [1.417, 10.838, 22.439], [1.98, 8.77, 12.775], [2.564, 5.582, 22.016], [10.48, 3.836, 20.902], [10.124, 7.674, 14.633], [7.817, 5.588, 22.002], [3.862, 7.335, 22.388], [5.226, 7.337, 20.912], [3.726, 2.124, 18.257], [3.86, 10.835, 22.393], [7.724, 3.878, 18.183], [4.929, 5.501, 16.791], [10.192, 10.812, 18.763], [9.063, 2.087, 20.42], [5.0, 0.36, 18.765], [1.095, 5.585, 20.619], [5.224, 10.836, 20.915], [3.559, 5.516, 18.294], [9.001, 10.375, 14.252], [5.281, 2.198, 16.922], [2.508, 3.747, 17.728], [3.809, 9.09, 20.432], [5.074, 9.309, 16.802], [10.267, 7.243, 18.753], [4.808, 3.88, 18.838], [10.452, 8.942, 17.007], [6.339, 9.088, 20.619], [5.228, 3.836, 20.912], [0.914, 3.938, 16.228], [10.198, 3.892, 18.797], [6.341, 2.085, 20.626], [9.865, 5.521, 16.676], [10.482, 7.337, 20.901], [3.708, 9.123, 18.395], [9.114, 7.34, 22.37], [6.671, 10.834, 22.437], [7.816, 9.088, 22.004], [9.067, 5.589, 20.417], [5.764, 7.308, 16.496], [1.416, 3.837, 22.439], [9.112, 10.839, 22.381], [3.813, 2.083, 20.432], [2.379, 8.927, 16.763], [1.11, 10.713, 17.262], [2.426, 7.396, 18.786], [7.818, 2.086, 22.008], [10.478, 10.839, 20.905], [3.861, 3.832, 22.388], [6.328, 0.503, 17.074], [10.612, 9.367, 13.91], [6.341, 5.588, 20.618], [6.672, 3.84, 22.433], [1.419, 7.334, 22.434], [4.927, 7.361, 18.61], [9.112, 3.838, 22.373], [8.961, 6.029, 14.981], [3.813, 5.583, 20.432], [9.105, 2.173, 18.267], [1.095, 2.088, 20.623], [6.673, 7.338, 22.432], [7.712, 7.25, 18.046], [5.373, 3.322, 12.799], [2.929, 1.127, 16.518], [7.159, 4.13, 13.159], [5.809, 1.518, 13.45], [9.099, 5.245, 13.094], [7.703, 2.321, 13.703], [3.638, 0.622, 14.094], [6.138, 3.941, 17.018], [7.747, 10.804, 18.466], [1.163, 7.543, 17.524], [8.043, 1.871, 16.433], [3.347, 10.539, 12.195], [7.248, 6.836, 15.292], [4.239, 7.499, 15.102], [2.664, 6.37, 14.881], [1.109, 7.768, 11.585], [10.016, 8.606, 11.981], [3.815, 9.402, 15.261]]}, "run_times": ["melt and quench of 2 cells with the learned potential PET-MAD, 64 runs (162 atoms): 1,965 to 5,062 s each on 4 vCPUs (AMD EPYC, Intel Xeon).", "r²SCAN relaxation, 128 runs (162 atoms): 95 to 1,274 s each on 16 vCPUs (AMD EPYC, Intel Xeon).", "HSE06 single point, 3 runs (162 atoms): 422 to 584 s each on 16 vCPUs (AMD EPYC)."]}